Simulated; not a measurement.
{"material": "amorphous Si₇₇B₂₃ oxide", "nominal_atomic_percent": {"B": 7.97, "O": 65.34, "Si": 26.69}, "how_its_cells_were_made": "The learned potential PET-MAD-S 1.6 cooled 6 melts of about 100 atoms (starting temperature 4500 K) at 120 K/ps, with its pressure corrected to DFT's, to 45% of their starting temperature, and then to 300 K in a few ps. VASP, in r²SCAN+rVV10 without spin, then relaxed each glass's atoms and volume at 0 K. Springs kept the hot anions from pairing. So fast a quench leaves more disorder than a real glass has, and the composition may really crystallise or unmix.", "caution": "Some of these results are doubtful; see the notes after them.", "cells": 6, "density": {"method": "The volume that VASP's r²SCAN+rVV10 gave after the learned potential's quench.", "known_error": "It was 4% from the measured density (root mean square) in 45 oxide glasses and dense films.", "g_per_cm3": 2.15}, "thermal_conductivity": {"method": "Calculated by the harmonic theory of Allen and Feldman, in r²SCAN+rVV10 without spin, by our plane-wave PAW DFT code. That relaxed each cell's atoms again at its volume, to 0.003 eV/Å, and found its force constants by perturbation theory, at 500 eV and Γ. They were interpolated to 4×4×4 wavevectors, with the long-ranged forces of the Born charges. A mode's diffusivity sums its couplings to the others by the heat flux, and we gave that sum's delta function a Gaussian's standard deviation of 1.6 to 1.7 meV, which is four spacings of the lower half of the modes. The modes have Bose–Einstein statistics, and the structure is frozen at every temperature. Anharmonicity, the long free paths of sound waves, any electrons' heat and a film's interfaces are left out.", "known_error": "It usually reads low, and it failed its check on films. For about 55 bulk oxide glasses at room temperature, it gave a median 0.8 of the measured value, and 0.65 to 1.1 for eight in ten. About a quarter of those were measured as diffusivities, which we multiplied by our own heat capacities. For 19 oxide and nitride films the median was 0.8 too, but that range was 0.5 to 1.6, and it predicted the changes between one laboratory's films no better than assuming none. In–Zn and In–Ga–Zn oxides read 0.45 to 0.75, and no oxide of Hf or Zr could be checked. Other temperatures are nearly unchecked, and the cold values can be much lower still, as Si₃N₄'s was at 100 K.", "numerical_tests": "In tests on three to fourteen oxide cells each, other k-points, a higher cutoff or HSE06 moved the value at 300 K by under 2%. Twice the atoms moved Al₂O₃'s by 2%, and SiO₂'s by −1 ± 8%. VASP's force constants, with our own sum, agreed within 3% in two cells.", "at_300_k_w_per_m_k": 0.832, "its_standard_error_over_the_cells": 0.009, "by_cell_at_300_k_w_per_m_k": {"1": 0.831, "2": 0.819, "3": 0.837, "4": 0.872, "5": 0.824, "6": 0.808}, "thermal_diffusivity_at_300_k_mm2_per_s": 0.511, "by_temperature_w_per_m_k": {"100 K": 0.418, "150 K": 0.575, "200 K": 0.687, "250 K": 0.769, "300 K": 0.832, "400 K": 0.92, "500 K": 0.977, "600 K": 1.02}}, "minimum_thermal_conductivity": {"method": "Cahill and Pohl's formula, for comparison, with the speeds of sound from Voigt's averages of VASP's r²SCAN+rVV10 elastic constants. For those a learned potential proposed how the ions follow a strain.", "known_error": "For about 75 oxides and nitrides, the value at 300 K was a median 1.0 times the measured one, and 0.7 to 1.6 for eight in ten. Such cells' Young's moduli average about a fifth under the measured ones, so the speeds are probably a tenth low.", "longitudinal_and_transverse_speeds_km_per_s": [5.18, 3.1], "at_300_k_w_per_m_k": 0.95, "at_high_temperature_w_per_m_k": 1.1}, "thermodynamics": {"method": "Our harmonic sums over the same r²SCAN+rVV10 modes of our DFT code, at constant volume.", "known_error": "They weren't checked against measurements. They leave out anharmonicity, expansion, the glass transition and the configurational entropy.", "heat_capacity_j_per_g_k": {"100 K": 0.275, "150 K": 0.424, "200 K": 0.552, "250 K": 0.662, "300 K": 0.757, "400 K": 0.906, "500 K": 1.01, "600 K": 1.08}, "vibrational_entropy_at_300_k_j_per_k_and_mole_of_atoms": 13.9, "zero_point_energy_mev_per_atom": 110.0}, "vibrations": {"method": "Our sums over the same harmonic r²SCAN+rVV10 modes and Allen–Feldman diffusivities of our DFT code, with the cells pooled. A participation ratio is 1 where all atoms share a mode's energy equally.", "known_error": "They weren't checked against measurements. In four cells of various glasses, VASP's wavenumbers agreed within about 5 cm⁻¹ (root mean square). So small a cell describes the lowest band poorly, and overstates a localised mode's participation ratio.", "columns": ["per cent of the modes", "their mean diffusivity in mm²/s", "per cent of the conductivity at 300 K", "their mean participation ratio at Γ", "per cent of the infrared intensity at Γ, by the Born charges of every cell"], "by_wavenumber_per_cm": {"0 to 100": [6.8, 0.857, 19.9, 0.46, 0.0], "100 to 200": [10.9, 0.751, 26.8, 0.48, 0.1], "200 to 300": [10.6, 0.588, 18.9, 0.46, 0.4], "300 to 400": [11.9, 0.455, 14.7, 0.46, 3.0], "400 to 500": [11.0, 0.317, 8.3, 0.42, 7.8], "500 to 600": [5.4, 0.268, 2.9, 0.38, 2.9], "600 to 700": [6.0, 0.304, 2.9, 0.28, 2.7], "700 to 800": [5.7, 0.35, 2.6, 0.31, 2.9], "800 to 900": [6.1, 0.159, 1.0, 0.21, 5.4], "900 to 1000": [4.9, 0.082, 0.3, 0.14, 8.1], "1000 to 1100": [6.8, 0.164, 0.6, 0.16, 32.1], "1100 to 1200": [6.9, 0.228, 0.7, 0.21, 13.5], "1200 to 1300": [2.1, 0.174, 0.1, 0.12, 4.0], "1300 to 1400": [2.9, 0.204, 0.1, 0.08, 11.4], "1400 to 1500": [1.8, 0.205, 0.1, 0.06, 5.0], "2000 to 2100": [0.2, 0.008, 0.0, 0.02, 0.6]}}, "dielectric_response": {"method": "Perturbation theory in r²SCAN+rVV10 by our DFT code, on a shifted 2×2×2 mesh, with the ions' part from the harmonic modes at Γ. One soft mode can dominate that part in a cell, so these are medians over every cell.", "known_error": "These weren't themselves checked against measurements. In 356 oxide cells both constants were a median 2% above those of a method in VASP, whose static constant erred by about 25% against measured oxides. That one was 1.6 to 1.8 times too high for five of nine films with much La or Zr, and only 0.4 to 0.6 of the four highest measured constants, those of Nb₂O₅, SrTa₂O₆, LaLuO₃ and a bismuth borate.", "electronic_dielectric_constant": 2.15, "static_dielectric_constant": 3.7, "mean_born_charges_e": {"B": 2.2, "O": -1.57, "Si": 3.21}}, "notes_on_the_results": {"caution": ["In these cells, as last relaxed in r²SCAN+rVV10 by our DFT code, boron has only two neighbours within 2 Å at 3 of 48 sites. The learned potential's fast quench often leaves such atoms, which a real glass needn't have. In r²SCAN+rVV10, cells with them typically have a harmonic mode at 1,800 to 2,100 cm⁻¹, which cells without them lack."]}, "run_times": ["r²SCAN+rVV10 relaxation, perturbation theory with a field and Allen–Feldman sums in our DFT code, 6 runs (98 to 101 atoms): 351 to 668 s each on 16 vCPUs (AMD EPYC)."]}